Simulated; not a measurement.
{"formula": "TiH2I3", "space_group": "P6_3/mmc", "property": "altermagnetism and spin splitting", "method": {"name": "r²SCAN+U+rVV10 (U = 1.4 eV on Ti)", "program": "dft", "known_error": "Its classing of a given order agreed with a second analysis for all 137 antiferromagnets in our tests, so it is as sure as the calculated order and structure."}, "notes": ["These values belong to the calculated collinear order, which may well not be the real one, and another order would have others.", "The values leave out spin–orbit coupling.", "The remaining notes are on the crystal's structure and ground state.", "In our tests on five chlorides and bromides, the gap in r²SCAN with a U was up to 1.5 eV too narrow.", "r²SCAN+U+rVV10 can choose the wrong magnetic order, or give one to a crystal that really has none.", "A U can give moments to a compound with one d electron that really has none, as it does the metal SrVO₃, and VO₂, whose ions really pair."], "caution": "The crystal's structure or ground state is in some doubt; see the notes after the results.", "structure": {"cell": {"a": 8.06, "c": 6.636}, "sites": [["Ti", "2a", 0, 0, 0], ["H", "4f", "1/3", "2/3", 0.1938], ["I", "6h", 0.8372, 0.6744, 0.25]], "relaxed_in": "r²SCAN+U+rVV10 (U = 1.4 eV on Ti)", "starting_structure": "a calculated one from the Alexandria database"}, "values": {"is_altermagnet": false, "largest_spin_moment_within_a_sphere_μB": 0.9, "best_other_order_less_best_altermagnet_meV_per_magnetic_atom": -0.7}, "ground_state": {"method": "r²SCAN+U+rVV10", "program": "dft", "energy_above_hull_meV_per_atom": 32, "magnetic_order": "antiferromagnetic", "kind_of_order_is_decided_in_this_method": false}, "notes_on_the_results": {"notes": ["In the calculated order, spins are opposed in all of the Ti–Ti pairs at 3.32 Å. The real crystal's pattern can be another.", "It isn't an altermagnet, since a translation takes one spin's atoms to the other's, which makes the two spins' bands the same at every k-point. Of the orders that were searched, the best altermagnet lies 0.7 meV per Ti higher. That compares the best order of each sort on the structure and k-points of the search's rougher runs, and so leaves out what each gains by relaxing. The two oppose about the same shares of the near pairs of spins, so a list of orders by those shares may show them as one.", "The remaining notes are on the crystal's structure and ground state.", "The magnetic order is undecided, since the states that were compared may fill their orbitals differently."]}}